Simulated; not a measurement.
{"formula": "Cu2MnInS4", "space_group": "I-42m", "property": "optical response and colour of a metal", "method": {"name": "r²SCAN", "program": "dft", "known_error": "In our tests on 21 metals, its reflectance near 633 nm missed the measured one by 4 percentage points in the median, but by 19 to 28 in copper, TiN and AuAl₂, and in an earlier test by 38 in VN."}, "notes": ["The spectrum is that of independent particles, without local fields or spin–orbit coupling. The free electrons' damping isn't calculated, but taken as 0.1 eV. The transitions between bands are smeared by 0.1 eV, and their lifetimes, which would smooth peaks and dips, are left out.", "A reflectance is a flat surface's at normal incidence, and the colour is that of its mirror reflection in daylight. They and ε are means over polarisations. The film is free-standing and has that mean ε, and the sunlight is AM1.5G. The sphere is far smaller than the wavelength, and a value for a range is a mean over photon energy.", "r²SCAN puts the filled d bands of Cu too high, so any transitions from them begin too low, in a true metal by some tenths of an eV. These are the figures of the magnetic order that is given, and can change much with that order. The plasma energy and colour can be far off if the moments are false.", "The lowest plasmon is taken as the first energy at which ε₁ rises through zero with an ε₂ under 2, or under 5 if that zero is sharp. The strongest peak of energy loss can lie far higher.", "The remaining notes are on the crystal's structure and ground state.", "Without a U, r²SCAN can turn an insulating sulfide or selenide with moments into a metal, as r²SCAN did GaV₄S₈ in our tests, though most such metals had no gap in HSE06 either.", "r²SCAN can give a metal moments that are too large, or that the real one lacks, and can choose the wrong order."], "caution": "The crystal's structure or ground state is in some doubt; see the notes after the results.", "structure": {"cell": {"a": 5.453, "c": 10.813}, "sites": [["Cu", "4d", 0, 0.5, 0.25], ["Mn", "2a", 0, 0, 0], ["In", "2b", 0, 0, 0.5], ["S", "8i", 0.2402, 0.2402, 0.1353]], "relaxed_in": "r²SCAN", "starting_structure": "a calculated one from the Alexandria database"}, "values": {"unscreened_plasma_energy_of_free_electrons_eV": 2.42, "polarisation_of_plasmon_and_onset": "none, as they are those of the mean ε", "lowest_plasmon_eV": 1.24, "interband_onset_eV": null, "width_of_clear_window_above_plasmon_eV": 1.22, "reflectance_percent": {"450 nm": 26, "550 nm": 19, "633 nm": 15, "650 nm": 14}, "permittivity_at_633_nm": {"ε1": 5.0, "ε2": 0.7}, "interband_ε2": {"0.5 eV": 16, "0.75 eV": 6.3, "1 eV": 2.2, "1.25 eV": 0.81, "1.5 eV": 0.51, "2 eV": 0.6, "3 eV": 4.7, "5 eV": 5.2}, "colour_CIELAB": {"L*": 50, "a*": -2, "b*": -12, "C*": 13}, "sunlight_absorbed_by_an_opaque_piece_percent": 73, "daylight_through_a_10_nm_film_percent": 85, "width_of_hyperbolic_range_eV": 0.0, "absorption_of_a_small_sphere_in_water_um2_per_um3": {"400 to 700 nm": 4.1, "700 to 1350 nm": 14}, "mean_interband_ε2_from_800_to_2500_nm": 4.0}, "ground_state": {"method": "r²SCAN", "program": "dft", "energy_above_hull_meV_per_atom": 7, "magnetic_order": "ferromagnetic"}, "notes_on_the_results": {"notes": ["The free electrons' plasma energy is 2.42 eV (2.4 across c and 2.5 along c). With the transitions between bands, the lowest plasmon lies at 1.24 eV, where the mean ε₁ rises through zero and ε₂, with the free electrons' part, is 1.1. By axis, the lowest plasmons are: 1.25 eV across c and 1.22 eV along c.", "Up to 8 eV, the mean ε₂ of the transitions between bands has local peaks of 6.3 at 3.4 eV and 7.2 at 6.1 eV. It is already over 1 at 0.3 eV, the lowest energy that is looked at, so no onset is given. But it falls under 1 higher up. Counting only energies below 5 eV, it stays there longest from 1.20 eV, and that stretch ends at 2.46 eV. It stays under 1 from the plasmon up to 2.46 eV, which is a clear window of 1.22 eV.", "Between 0.5 and 5 eV, a small sphere of it in water absorbs with its most prominent peak at 1.05 eV, where its cross-section for each volume is 44 μm² per μm³ and ε is −2.8 + 2.2i. The sphere's plasmon needs ε₁ near −3.5 and a small ε₂.", "The remaining notes are on the crystal's structure and ground state.", "The Mn ions lie on a symmetry axis and, by a rough count from the net moment, may have their d level partly filled. Uniform strains that split it led to no clearly lower state, but no run started from a Jahn–Teller distortion that alternates from ion to ion. So r²SCAN could have missed a gap that needs such a distortion, or an order of the orbitals or charges."]}, "run_times": {"this_property": ["r²SCAN single point with independent-particle optics (8 atoms, 600 k-points, 52 empty bands, spin-polarised): 27 min on 4 vCPUs (AMD EPYC)."]}}